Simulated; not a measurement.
{"formula": "BaHfN2", "space_group": "P4/nmm", "property": "point defect", "of": {"defect": "La on Ba's site"}, "method": {"name": "r²SCAN supercell at one k-point, searched from several starting structures in PBEsol, relaxed in VASP, given its energies by single points in our DFT code, corrected for its size, and set against HSE06's band edges", "program": "VASP 6.6.1 for the supercells' structures, with our DFT code for their energies, our DFT code for the band edges and the permittivity, and pydefect 0.10.1 for the correction", "known_error": "Twenty donors' levels were 0.15 eV from measured ones on average, but the seven deeper than 0.1 eV were 0.4 off and the worst 1.4; formation energies were 0.5 eV off for Schottky and Frenkel pairs, nearly all in halides, and a like calculation of neutral oxygen vacancies was 0.8 eV off. All those tests but the oxygen vacancies' had VASP's energies for the supercells, and not our DFT code's. The cells weren't relaxed again in our DFT code, which would usually change the energies only slightly."}, "notes": ["Charges from +1 to −1 were calculated, in a supercell of 64 atoms whose images lie 11.7 Å apart. There, at one mean-value k-point, away from Γ, VASP relaxed eight defect structures with PBEsol, and then, with r²SCAN, the best at each charge that the defect held. A relaxation stops, often at its first step in the second functional, once it is predicted to gain under 4 meV more in the first or 8 meV in the second, and that gain is counted. One that runs out of steps may have up to 50 meV left. The size correction (after Kumagai and Oba) uses a static permittivity of 20 to 31 by axis.", "Only the nearest neighbours are listed, so longer bonds may be left out.", "The remaining notes are on the crystal's structure and ground state.", "The gap in r²SCAN is typically 20 to 30% too narrow, by our tests."], "caution": "Some of these results are doubtful; see the notes after them.", "values": {"host_band_gap_eV": 2.29, "stable_charges": [1, 0], "further_charges_may_be_stable": true, "transition_levels": [{"charges": "+1/0", "above_valence_band_eV": 2.28, "below_conduction_band_eV": 0.01, "kind": "shallow donor"}], "formation_energy_with_fermi_level_at_valence_band_top_eV": {"+1": -1.67, "0": 0.61}, "formation_energy_with_fermi_level_in_mid_gap_eV": -0.53, "growth_for_these_energies": {"favours_the_defect": "most", "chemical_potentials_from_elements_at_0_K_eV": {"La": -1.2, "Ba": -0.39}, "in_equilibrium_with": ["solid LaHfN₂ from Alexandria"]}}, "structure": {"origin_choice": 2, "cell": {"a": 4.132, "c": 8.394}, "sites": [["Ba", "2c", 0.25, 0.25, 0.3486], ["Hf", "2c", 0.25, 0.25, 0.9145], ["N", "2a", 0.75, 0.25, 0], ["N", "2c", 0.25, 0.25, 0.679]], "relaxed_in": "r²SCAN", "starting_structure": "a calculated one from the Materials Project"}, "ground_state": {"method": "r²SCAN", "program": "our DFT code", "energy_above_hull_meV_per_atom": 0, "magnetic_order": "none"}, "notes_on_the_results": {"notes": ["Aligned by the mean electrostatic potential, HSE06's valence-band top lies 0.46 eV below r²SCAN's, and its conduction-band bottom 0.12 eV above r²SCAN's, whose gap is 1.70 eV with the supercell's settings. These values leave out spin–orbit coupling, which narrows the ground state's gap by 0.07 eV. Unless it is said below, a deep level stays put while those edges move, so its depth changes by that edge's shift.", "The formation energies and levels are from single points in our DFT code with r²SCAN, at the same k-point, on the structures that VASP relaxed: the perfect cell's and the defect's at a charge of +1. The elements' energies are our DFT code's too, as the chemical potentials are. The structures, the spins, the orbitals that decide which states count and the band masses are VASP's. So are r²SCAN's own gap and band edges above.", "The level (+1/0) is shallow: no deeper state of its electron was found by a search that began in PBEsol, and a hydrogen-like model with a calculated band mass of 0.33 free-electron masses binds it by under 0.01 eV.", "At a charge of +1, it has 5 N at 2.54 to 2.70 Å, where Ba had 5 N at 2.77 to 2.93 Å.", "Where La has a partly filled d or f shell, its levels are less sure, since r²SCAN misplaces such a shell. At a charge of −1 the extra electrons spread widely from each of the search's usual starting structures that settled in PBEsol, whose conduction band lies too low. So four distorted starting structures were relaxed again at a k-point where that band lies 0.69 eV higher. None gave a settled structure with those electrons localised in the gap. A DX centre isn't ruled out.", "N₂ is taken as no richer than at 1000 K and 1 bar, and all else is at 0 K. With the Fermi level less than 1.67 eV above the valence-band top its energy is below zero, so it would form until it had pushed the Fermi level back."]}, "run_times": {"this_property": ["Our DFT code, r²SCAN single point, 3 runs: from 10 s (8 atoms, 64 k-points) to 48 s (64 atoms, 1 k-point, charged cell) on 4 vCPUs (Intel Xeon), summing to 88 s.", "Our DFT code, HSE06 single point with band energies (8 atoms, 64 k-points, bands at 1 k-point): 25 s on 16 vCPUs (AMD EPYC).", "Our DFT code, r²SCAN single point with band energies (8 atoms, 128 k-points, bands at 4 k-points): 8 s on 4 vCPUs (AMD EPYC).", "Our DFT code, r²SCAN DFPT Γ-point phonons, permittivity and Born charges with their ground state (8 atoms, 100 k-points, further k-points of its own for the field's response): 25 s on 16 vCPUs (AMD EPYC).", "pydefect, finite-size charge corrections, 8 runs: 2 to 3 s each on 4 vCPUs, summing to 21 s.", "Its runs, timed or not, include those on the perfect crystal, and any on an element, but not those behind its hull of competing phases."]}}